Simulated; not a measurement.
{"formula": "GdPt3", "space_group": "Pm-3m", "property": "plasma frequency and Fermi velocity", "method": {"name": "r²SCAN", "program": "The DFT code and BoltzTraP2 26.3.1", "known_error": "In our tests on 28 metals, its plasma frequencies missed the measured ones by 13% in the median and were mostly too high, most of all in the magnets Fe and FeSn, at 1.7 and 2.6 times the measured."}, "notes": ["BoltzTraP2 interpolated the bands from 328 irreducible k-points. The sums over the Fermi surface are at 300 K, without spin–orbit coupling. The plasma frequency is Drude's, unscreened. All electrons are taken to have one mean free path λ, which isn't calculated. Correlations that make electrons heavier are left out.", "These are the figures of the magnetic order that is given, and can change much with that order.", "The remaining notes are on the crystal's structure and ground state.", "A non-collinear magnetic order, of which none was calculated, may be lower.", "r²SCAN can choose the wrong magnetic order in a metal."], "values": {"plasma_frequency_eV": 4.8, "rms_fermi_velocity_1e5_m_per_s": 4.73, "resistivity_times_mean_free_path_1e-16_ohm_m2": 11.6}, "structure": {"cell": {"a": 4.119}, "sites": [["Gd", "1a", 0, 0, 0], ["Pt", "3c", 0, 0.5, 0.5]], "relaxed_in": "r²SCAN", "starting_structure": "a measured one from the Crystallography Open Database"}, "ground_state": {"method": "r²SCAN", "program": "dft", "energy_above_hull_meV_per_atom": 0, "magnetic_order": "antiferromagnetic"}, "notes_on_the_results": {"notes": ["On their own k-mesh, these sums have 0.69 states per eV and atom at the Fermi level."]}, "run_times": {"this_property": ["r²SCAN single point with band energies, 7 runs (8 atoms, 12×12×12 k-mesh, spin-polarised): from 11 s (bands at 29 k-points) to 27 s (bands at 320 k-points) on 16 vCPUs (AMD EPYC), summing to 2.4 min.", "BoltzTraP2, band interpolation and Boltzmann transport, 4 runs (8 atoms, 20 bands): from 15 s (29 irreducible k-points) to 27 s (328 irreducible k-points) on 4 vCPUs (Intel Xeon), summing to 88 s.", "Together these used 44 vCPU-minutes."]}}